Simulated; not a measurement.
{"formula": "Sr2Ti7O16", "space_group": "R-3", "property": "Seebeck coefficient against doping and temperature", "of": {"carriers": "holes"}, "method": {"name": "Boltzmann equation at a constant relaxation time, on HSE06's bands with spin–orbit coupling, as our own script fitted them to its levels and r²SCAN's", "program": "The DFT code and BoltzTraP2 26.3.1", "known_error": "In our only tests with gaps over 1 eV in r²SCAN, on three oxides and TiCoSb, whose gaps reach 2.2 eV, it fell short of all 14 measured coefficients, typically by a third. Our checks add no k-points between the lines that a note describes, so a value can occasionally be off by several times what they show, above all where many bands cross near an edge, as in a supercell."}, "notes": ["Each mass is that of one parabolic band with as many holes and the same conductivity or Seebeck coefficient.", "The values without an axis are for grains of all orientations side by side.", "While one sign of carrier conducts, the coefficient depends on how the relaxation time changes with energy, and not on its length. The second set of values has scattering in proportion to the density of states, which in doped crystals missed measurements by more, nearly always falling short, and sometimes had the wrong sign.", "Doping only moves the Fermi level in the static crystal's bands, which is crude at 10²¹ per cm³. Phonon drag and polarons are left out, and whether the crystal can be so doped or so heated isn't calculated.", "The remaining notes are on the crystal's structure and ground state.", "The gap in r²SCAN is typically 20 to 30% too narrow, by our tests."], "caution": "Some of these results are doubtful; see the notes after them.", "values": {"net_doping_per_cm3": [1e+18, 1e+19, 1e+20, 1e+21], "seebeck_coefficient_microvolt_per_K": {"300 K": [706, 508, 314, 143], "600 K": [796, 597, 400, 207], "900 K": [834, 635, 437, 240]}, "seebeck_coefficient_with_scattering_by_density_of_states_microvolt_per_K": {"300 K": [625, 428, 238, 90], "600 K": [740, 542, 346, 165], "900 K": [797, 598, 401, 210]}, "seebeck_coefficient_by_axis_microvolt_per_K": {"a": {"300 K": [712, 514, 319, 145], "600 K": [801, 603, 405, 212], "900 K": [838, 640, 441, 244]}, "c": {"300 K": [690, 492, 299, 134], "600 K": [776, 578, 380, 187], "900 K": [816, 618, 420, 223]}}, "conductivity_over_relaxation_time_1e18_per_ohm_m_s": {"300 K": [0.0089, 0.089, 0.87, 8.0], "600 K": [0.0073, 0.073, 0.72, 6.8], "900 K": [0.0061, 0.061, 0.61, 5.8]}, "conductivity_over_relaxation_time_by_axis_1e18_per_ohm_m_s": {"a": {"300 K": [0.01, 0.1, 0.99, 9.3], "600 K": [0.0086, 0.085, 0.85, 8.1], "900 K": [0.0074, 0.074, 0.73, 7.1]}, "c": {"300 K": [0.0066, 0.066, 0.64, 5.4], "600 K": [0.0047, 0.047, 0.47, 4.2], "900 K": [0.0036, 0.036, 0.36, 3.4]}}, "fermi_level_below_the_valence_band_top_eV": {"300 K": [-0.14, -0.08, -0.02, 0.06], "600 K": [-0.35, -0.23, -0.11, 0.02], "900 K": [-0.58, -0.4, -0.22, -0.03]}, "conductivity_mass_in_electron_masses": {"300 K": [3.2, 3.2, 3.2, 3.5], "600 K": [3.9, 3.9, 3.9, 4.1], "900 K": [4.6, 4.6, 4.6, 4.8]}, "seebeck_mass_in_electron_masses": {"300 K": [5.2, 5.2, 5.3, 5.7], "600 K": [5.2, 5.2, 5.2, 5.1], "900 K": [4.6, 4.6, 4.6, 4.5]}, "highest_power_factor_over_relaxation_time_1e10_W_per_m_K2_s": {"300 K": 16, "600 K": 29, "900 K": 34}, "doping_at_that_power_factor_per_cm3": {"300 K": 1e+21, "600 K": 1e+21, "900 K": 1e+21}, "seebeck_coefficient_at_that_power_factor_microvolt_per_K": {"300 K": 143, "600 K": 207, "900 K": 240}, "gap_of_these_bands_eV": 4.15}, "structure": {"cell": {"a": 6.094, "c": 25.025}, "sites": [["Sr", "6c", 0, 0, 0.3333], ["Ti", "3a", 0, 0, 0], ["Ti", "18f", 0.0007, 0.3731, 0.8831], ["O", "6c", 0, 0, 0.2323], ["O", "6c", 0, 0, 0.4322], ["O", "18f", 0.0059, 0.2699, 0.9551], ["O", "18f", 0.0171, 0.2837, 0.1373]], "relaxed_in": "r²SCAN", "starting_structure": "a guess, made by putting other elements into a known structure and scaling its cell"}, "ground_state": {"method": "r²SCAN", "program": "dft", "energy_above_hull_meV_per_atom": 69, "magnetic_order": "none"}, "notes_on_the_results": {"notes": ["The bands are r²SCAN's, corrected by a fit to HSE06's own levels at 34 k-points. Near the edges the fit misses a point that is left out of it by about 2 meV, on average.", "The bands have a gap of 4.15 eV, against a gap of 2.97 eV in r²SCAN with spin–orbit coupling.", "Within 0.3 eV of their top, the valence bands have maxima at Γ (one valley), at the zone-boundary point k = (0, 0, 1.5) (one valley, 0.01 eV lower), at Γ (one valley, 0.03 eV lower) and at Γ (one valley, 0.05 eV lower). Here k is in the reciprocal axes of the conventional cell. Valleys with a barrier of under 15 meV between them count as one. Where two bands cross, the interpolation can make the crossing look like a valley.", "The sums count the calculated bands' states within 1.2 eV of the band edges, with BoltzTraP2's limit on the Fermi function's argument (fd._FD_XMAX) set to 60. For the second set, our script finds the mean squared velocity at each energy in bins of 0.005 meV, on up to eight randomly shifted k-meshes.", "BoltzTraP2 interpolated the bands from 505 k-points that symmetry leaves distinct, and misses further points near the edges by about 1 meV. The crystal's lattice planes lie up to 8.3 Å apart, so each k-point near a band edge was put on a line of 16 across the zone, at right angles to those planes. As a check, the sums were repeated with lines of half as many, and with a Fourier series that is smoother from one line to the next, each time with other random shifts. That changes the given tables of Seebeck coefficients and conductivities by 4% or less, with a coefficient's size taken as at least 86 μV/K and at most 500.", "The highest power factor is sought among the dopings of 10¹⁷ to 10²¹ per cm³ that give the coefficient the carriers' own sign, and leave the Fermi level within 0.5 eV of the gap. At 300, 600 and 900 K it is still rising at one of those limits."]}, "run_times": {"this_property": ["r²SCAN+SOC single point with band energies, 6 runs (25 atoms, 49 k-points): from 13 s (bands at 4 k-points) to 43 s (bands at 55 k-points) on 16 vCPUs (AMD EPYC), summing to 3.0 min.", "Gaussian-process model of a hybrid's correction to the bands, 3 runs: 1 to 2 s each on 4 vCPUs, summing to 5 s.", "HSE06+SOC single point with band energies, 4 runs (25 atoms, 16 k-points, light settings): from 69 s (bands at 6 k-points) to 2.0 min (bands at 9 k-points) on 32 vCPUs (AMD EPYC), summing to 6.8 min.", "r²SCAN+SOC single point with band energies, 5 runs (25 atoms, 49 k-points): from 1.8 min to 2.9 min (both of those: bands at 68 k-points) on 16 vCPUs (Intel Xeon), summing to 11 min.", "BoltzTraP2, band interpolation and Boltzmann transport, 3 runs (25 atoms, 26 bands): from 30 s (505 irreducible k-points) to 42 s (253 irreducible k-points) on 4 vCPUs (AMD EPYC), summing to 1.8 min.", "BoltzTraP2, band interpolation and search for valleys (25 atoms, 26 bands, 170 irreducible k-points): 3 s on 4 vCPUs (AMD EPYC).", "Together these used 7.5 vCPU-hours."]}}